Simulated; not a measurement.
{"formula": "Sr2CeMnO6", "space_group": "P2_1/c", "property": "Bader charges", "method": {"name": "r²SCAN+U (U = 1 eV on Ce and 1.7 eV on Mn), with Bader's analysis of the density", "program": "our DFT code", "known_error": "In our tests on over 100 crystals, our DFT code's and VASP's mean charges of an element differed by 0.01 e in the median, and by about 0.3 e at most, in perchlorates, where our DFT code's match a calculation with all the electrons."}, "notes": ["A Bader charge is not an oxidation state: in a salt it's usually smaller, and in an alloy it also counts how the atoms share the space.", "Our own script averages the atoms' charges, and gives any maximum of the density on a bond between two like atoms of a non-metal or metalloid to those atoms.", "The remaining notes are on the crystal's structure and ground state.", "In our tests on oxides, the gap in r²SCAN with a U missed measured ones by 0.5 eV on average, and was about as often too wide as too narrow.", "r²SCAN+U can choose the wrong magnetic order, or give one to a crystal that really has none."], "structure": {"cell": {"a": 5.761, "b": 5.744, "c": 9.921, "beta": 125.07}, "sites": [["Sr", "4e", 0.258, 0.0241, 0.7519], ["Ce", "2a", 0, 0, 0], ["Mn", "2d", 0.5, 0, 0.5], ["O", "4e", 0.2046, 0.0108, 0.2687], ["O", "4e", 0.2766, 0.7059, 0.0341], ["O", "4e", 0.3311, 0.2393, 0.034]], "relaxed_in": "r²SCAN+U (U = 1 eV on Ce and 1.7 eV on Mn)", "starting_structure": "a calculated one from the Alexandria database"}, "values": {"mean_charges_e": {"Sr": 1.62, "Ce": 2.3, "Mn": 2.02, "O": -1.26}, "mean_basin_volumes_Å3": {"Sr": 16.4, "Ce": 14.8, "Mn": 6.7, "O": 13.3}}, "ground_state": {"method": "r²SCAN+U", "program": "our DFT code", "energy_above_hull_meV_per_atom": 47, "magnetic_order": "antiferromagnetic"}, "run_times": {"this_property": ["Our DFT code, r²SCAN+U single point with Bader charges (20 atoms, 150 k-points, spin-polarised): 44 s on 16 vCPUs (AMD EPYC)."]}}